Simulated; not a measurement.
{"series": "β-Hydride elimination from vinyl in Zr(vinyl)Z3, in the gas", "what_changes": "the ligand Z, which stays", "about": "These values are gathered from the members' own records, and the series may have further members that aren't given here. A pair of members is compared in the methods that have both. The methods disagree on it if two put it in opposite orders, each by more than any stated margin, and it's otherwise too close to tell if one is within that margin. Signs are counted likewise. A percentage is null where the mean size is within the margin. Agreement between methods doesn't show that they're right.", "quantities": [{"quantity": "the reaction's enthalpy at 298 K, in kJ/mol", "methods_and_checks": ["Single points, in Gaussian bases, on PBE0-D3(BJ) structures, with shared vibrational and spin–orbit terms. CCSD(T) is in a triple-zeta basis, with MP2's correction to quadruple zeta. A member may never have been made. The check that follows covers only the members that are marked as within it. On 16 measured enthalpies of reductive elimination (of H2, CH4, SiH4 or a halogen, mostly from groups 13 and 14), ωB97M-V is off by a mean of 11 kJ/mol (3.7%), and passes the marks that were set beforehand."], "members": [{"member": "Zr(vinyl)4 (Z = vinyl, vinyl)", "ωB97M-V": 170.7, "PBE0-D3(BJ)": 186.6, "r²SCAN-D4": 186.3, "ωB97M(2)": 165.6, "CCSD(T)": 166.8}, {"member": "Zr(vinyl)Cl3 (Z = Cl)", "ωB97M-V": 195.8, "PBE0-D3(BJ)": 216.9, "r²SCAN-D4": 212.3, "ωB97M(2)": 195.0, "CCSD(T)": 191.3}, {"member": "Zr(vinyl)(NMe2)3 (Z = NMe2, dimethylamido)", "ωB97M-V": 176.9, "PBE0-D3(BJ)": 198.5, "r²SCAN-D4": 190.8, "ωB97M(2)": 174.4, "CCSD(T)": 173.9}, {"member": "Zr(vinyl)(OMe)3 (Z = OMe, methoxo)", "ωB97M-V": 174.0, "PBE0-D3(BJ)": 195.8, "r²SCAN-D4": 189.2, "ωB97M(2)": 171.8, "CCSD(T)": 171.8}], "agreement": {"margin": 4.0, "all methods": {"on_each_member's_sign": {"agree": 4, "disagree": 0}, "on_each_pair's_order": {"agree": 4, "disagree": 0, "too_close_to_tell": 2}}, "PBE0-D3(BJ) against ωB97M-V": {"on_each_member's_sign": {"agree": 4, "disagree": 0}, "on_each_pair's_order": {"agree": 4, "disagree": 0, "too_close_to_tell": 2}, "mean_difference": 20.1, "mean_absolute_difference_as_percent_of_the_mean_size": 11.2, "mean_absolute_difference_in_changes_between_members_as_percent_of_their_mean_size": 23.3}, "r²SCAN-D4 against ωB97M-V": {"on_each_member's_sign": {"agree": 4, "disagree": 0}, "on_each_pair's_order": {"agree": 4, "disagree": 0, "too_close_to_tell": 2}, "mean_difference": 15.3, "mean_absolute_difference_as_percent_of_the_mean_size": 8.5, "mean_absolute_difference_in_changes_between_members_as_percent_of_their_mean_size": 10.5}, "ωB97M(2) against ωB97M-V": {"on_each_member's_sign": {"agree": 4, "disagree": 0}, "on_each_pair's_order": {"agree": 4, "disagree": 0, "too_close_to_tell": 2}, "mean_difference": -2.65, "mean_absolute_difference_as_percent_of_the_mean_size": 1.5, "mean_absolute_difference_in_changes_between_members_as_percent_of_their_mean_size": 16.9}, "CCSD(T) against ωB97M-V": {"on_each_member's_sign": {"agree": 4, "disagree": 0}, "on_each_pair's_order": {"agree": 4, "disagree": 0, "too_close_to_tell": 2}, "mean_difference": -3.4, "mean_absolute_difference_as_percent_of_the_mean_size": 1.9, "mean_absolute_difference_in_changes_between_members_as_percent_of_their_mean_size": 10.0}}}, {"quantity": "the saddle point's enthalpy over the separate reactants at 298 K, in kJ/mol", "methods_and_checks": ["Single points, in Gaussian bases, on PBE0-D3(BJ) structures, with shared vibrational and spin–orbit terms. CCSD(T) is in a triple-zeta basis, with MP2's correction to quadruple zeta. A member may never have been made. The check that follows covers only the members that are marked as within it. A check on 9 measured activation energies (of β-hydride elimination from alkyls of B, Al and Ga, and of the decay of SiH4, Si2H6 and GeH4) missed its marks, as only 5 gave a saddle in PBE0. With ωB97M-V added for such saddles, 9 of the same cases give one, and ωB97M-V is off by a mean of 10 kJ/mol (6.3%), and most on Si2H6, whose saddle lies under its products. Its changes between like molecules are 83% off, and too few are clear for a verdict."], "members": [{"member": "Zr(vinyl)4 (Z = vinyl, vinyl)", "note": "PBE0-D3(BJ) gave no saddle here that could be followed down to both sides, so for this barrier the structures and vibrations of the saddle and the reactants are ωB97M-V's. In enthalpy the saddle lies below the separate products, so parting those takes more than this barrier.", "ωB97M-V": 152.9, "PBE0-D3(BJ)": 164.0, "r²SCAN-D4": 160.7, "ωB97M(2)": 152.2, "CCSD(T)": 153.4}, {"member": "Zr(vinyl)Cl3 (Z = Cl)", "note": "In enthalpy the saddle lies below the separate products, so parting those takes more than this barrier.", "ωB97M-V": 166.0, "PBE0-D3(BJ)": 180.0, "r²SCAN-D4": 176.3, "ωB97M(2)": 166.4, "CCSD(T)": 165.3}, {"member": "Zr(vinyl)(NMe2)3 (Z = NMe2, dimethylamido)", "ωB97M-V": 185.2, "PBE0-D3(BJ)": 191.7, "r²SCAN-D4": 184.8, "ωB97M(2)": 184.9, "CCSD(T)": 185.5}, {"member": "Zr(vinyl)(OMe)3 (Z = OMe, methoxo)", "ωB97M-V": 189.8, "PBE0-D3(BJ)": 198.6, "r²SCAN-D4": 188.6, "ωB97M(2)": 190.8, "CCSD(T)": 192.0}], "agreement": {"margin": 4.0, "all methods": {"on_each_member's_sign": {"agree": 4, "disagree": 0}, "on_each_pair's_order": {"agree": 5, "disagree": 0, "too_close_to_tell": 1}}, "PBE0-D3(BJ) against ωB97M-V": {"on_each_member's_sign": {"agree": 4, "disagree": 0}, "on_each_pair's_order": {"agree": 6, "disagree": 0}, "mean_difference": 10.1, "mean_absolute_difference_as_percent_of_the_mean_size": 5.8, "mean_absolute_difference_in_changes_between_members_as_percent_of_their_mean_size": 19.1}, "r²SCAN-D4 against ωB97M-V": {"on_each_member's_sign": {"agree": 4, "disagree": 0}, "on_each_pair's_order": {"agree": 5, "disagree": 0, "too_close_to_tell": 1}, "mean_difference": 4.12, "mean_absolute_difference_as_percent_of_the_mean_size": 2.8, "mean_absolute_difference_in_changes_between_members_as_percent_of_their_mean_size": 32.9}, "ωB97M(2) against ωB97M-V": {"on_each_member's_sign": {"agree": 4, "disagree": 0}, "on_each_pair's_order": {"agree": 6, "disagree": 0}, "mean_difference": 0.1, "mean_absolute_difference_as_percent_of_the_mean_size": 0.3, "mean_absolute_difference_in_changes_between_members_as_percent_of_their_mean_size": 4.5}, "CCSD(T) against ωB97M-V": {"on_each_member's_sign": {"agree": 4, "disagree": 0}, "on_each_pair's_order": {"agree": 6, "disagree": 0}, "mean_difference": 0.575, "mean_absolute_difference_as_percent_of_the_mean_size": 0.5, "mean_absolute_difference_in_changes_between_members_as_percent_of_their_mean_size": 6.9}}}]}